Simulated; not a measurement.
{"formula": "YPdSb", "space_group": "F-43m", "property": "Raman spectrum", "method": {"name": "harmonic modes at Γ, from force constants, Born charges and Raman tensors by perturbation theory in r²SCAN, with Placzek's formula for a powder's areas at 532 nm and 300 K, off resonance", "program": "The DFT code, with our own scripts for the modes, their symmetries and their areas", "known_error": "In our tests on 40 insulators, half of 110 measured Raman lines were met within 1.4%, and nine in ten within 7%."}, "notes": ["Strongest means of largest area. Widths aren't calculated, and a narrow line may stand taller.", "Only a few kinds of bond are examined in naming a mode's motion, so it may also stretch others.", "The values leave out spin–orbit coupling."], "caution": "Some of these results are doubtful; see the notes after them.", "values": {"lines_allowed_by_symmetry": 2, "strongest_line_cm-1": null, "strongest_line_percent_of_area": null, "strongest_line_efficiency_1e-9_per_cm_per_sr": null, "total_efficiency_1e-9_per_cm_per_sr": null, "lines": [{"frequency_cm-1": 142, "symmetry": "T2", "area_percent_of_strongest": null, "kinetic_energy_and_motion": "Pd 51%, Sb 48%; stretches Pd–Sb"}, {"frequency_cm-1": 174, "symmetry": "T2", "area_percent_of_strongest": null, "kinetic_energy_and_motion": "Y 72%"}], "optical_modes_by_where_symmetry_allows_them": {"Raman and infrared": "2T2"}, "mean_electronic_permittivity": 15.69}, "structure": {"cell": {"a": 6.575}, "sites": [["Y", "4a", 0, 0, 0], ["Pd", "4c", 0.25, 0.25, 0.25], ["Sb", "4b", 0.5, 0.5, 0.5]], "relaxed_in": "r²SCAN", "starting_structure": "a calculated one from the Materials Project"}, "ground_state": {"method": "r²SCAN", "program": "dft", "energy_above_hull_meV_per_atom": 0, "magnetic_order": "none"}, "notes_on_the_results": {"notes": ["In r²SCAN the crystal has almost no gap, so any laser would be in resonance. So the lines' areas are unsettled, and nothing that rests on them counts as a value.", "By the unsettled areas, the line of largest area, at 142 cm⁻¹ and of symmetry T2, has an efficiency of 31544 × 10⁻⁹ per cm and steradian, and 100% of the area of all the transverse lines. Together, they have 31586 × 10⁻⁹ per cm and steradian.", "With a least direct gap of only 1.12 eV in r²SCAN, the Raman strengths are rough, and in our test a gap of 1.2 eV gave ZnO the wrong strongest line. They grow fast as a gap narrows, so any error in the gap shows in them, and a laser of 2.33 eV that is near the real gap, or above it, gives other strengths, by resonance.", "Polar modes are given at their transverse frequencies, with only the Raman area that is scattered within about 15 cm⁻¹ of those. Their longitudinal and oblique waves scatter at other frequencies, up to 185 cm⁻¹, and are left out of the lines, the total and the shares.", "A separate calculation of its harmonic spectrum, by frozen waves, found no imaginary mode at its own wavevectors.", "The remaining notes are on the crystal's structure and ground state.", "Without spin–orbit coupling, a narrow gap in r²SCAN of a compound of Sb, Te, Hg or Tl can be too wide as well as too narrow."]}, "run_times": {"this_property": ["r²SCAN DFPT Γ-point phonons, permittivity and Born charges with their ground state (3 atoms, 7×7×7 k-mesh, further k-points of its own for the field's response): 26 s on 4 vCPUs (AMD EPYC).", "r²SCAN DFPT Raman tensors and χ⁽²⁾ with their ground state (3 atoms, 5×5×5 k-mesh, 9×9×9 k-mesh for the density and further k-points of its own for the field's response): 2.0 min on 16 vCPUs (AMD EPYC).", "Together these used 34 vCPU-minutes."]}}